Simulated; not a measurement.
{"formula": "NaAgF3", "space_group": "P2_1/c", "property": "electric field gradients and quadrupole couplings", "method": {"name": "r²SCAN", "program": "dft", "known_error": "In our tests on 74 crystals, none a known magnet or with a U, 83 quadrupole couplings lay typically 10% from the measured ones, but small ones can be far off, and in four salts with nearly degenerate d orbitals Fe's Mössbauer splittings were mostly 1.6 to 3 times too large."}, "notes": ["The gradients are for atoms at rest. Vzz is the tensor's principal value of largest size. A coupling is the size of eQVzz/h, for the isotope's tabulated quadrupole moment Q (Stone, IAEA, INDC(NDS)-0833, 2021). A site's number counts its element's sites in the structure's order.", "The gradients are those of the magnetic state, whose order, uneven filling of the orbitals or slight distortion can give a site a gradient or an asymmetry that the structure's symmetry forbids. Where it makes a site's atoms differ, the largest is given. An NQR line leaves out the hyperfine field of that order, which would split it.", "The remaining notes are on the crystal's structure and ground state.", "r²SCAN can choose the wrong magnetic order, or give one to a crystal that really has none."], "caution": "Some of these results are doubtful; see the notes after them.", "values": {"sites": {"Na": {"Vzz_1e21_V_per_m2": 0.8, "asymmetry": 0.85, "Vzz_axis": "at 58° to its shortest bond (to F)", "isotope": "23Na", "quadrupole_coupling_size_MHz": 2.02, "highest_NQR_line_MHz": 1.12}, "Ag1": {"Vzz_1e21_V_per_m2": -10.5, "asymmetry": 0.17}, "Ag2": {"Vzz_1e21_V_per_m2": -14.7, "asymmetry": 0.21}, "F1": {"Vzz_1e21_V_per_m2": 11.7, "asymmetry": 0.1}, "F2": {"Vzz_1e21_V_per_m2": 14.8, "asymmetry": 0.14}, "F3": {"Vzz_1e21_V_per_m2": 11.8, "asymmetry": 0.03}}}, "structure": {"cell": {"a": 5.671, "b": 5.854, "c": 9.851, "beta": 121.17}, "sites": [["Na", "4e", 0.2052, 0.057, 0.7203], ["Ag", "2a", 0, 0, 0], ["Ag", "2d", 0.5, 0, 0.5], ["F", "4e", 0.1674, 0.6795, 0.3892], ["F", "4e", 0.1442, 0.1859, 0.463], ["F", "4e", 0.4342, 0.1033, 0.2829]], "relaxed_in": "r²SCAN", "starting_structure": "a guess, made by putting other elements into another crystal's structure, and relaxing or resizing it with learned potentials"}, "ground_state": {"method": "r²SCAN", "program": "dft", "energy_above_hull_meV_per_atom": 3, "magnetic_order": "antiferromagnetic"}, "notes_on_the_results": {"notes": ["Where the asymmetry is near 1, Vzz's sign and axis say little.", "The remaining notes are on the crystal's structure and ground state.", "Without a U, the gap in r²SCAN of a compound with moments on an open d shell can be several times too narrow."]}, "run_times": {"this_property": ["r²SCAN single point with electric field gradients (40 atoms, 75 k-points, spin-polarised): 71 s on 16 vCPUs (AMD EPYC)."]}}